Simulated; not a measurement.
{"formula": "CrOCl", "space_group": "Pmmn", "property": "relaxed structure and ground state", "method": {"name": "rev-vdW-DF2", "program": "VASP 6.6.1", "in_general": "The crystal is relaxed with density functional theory in VASP, a plane-wave PAW code, using rev-vdW-DF2, a nonlocal van der Waals functional, with spin. DFT starts from a learned potential's guess (PET-MAD or PET-OMat) where that lies near the starting structure, and from the starting structure too where the guess goes far. A few collinear magnetic orders are tried wherever a moment survives, and the relaxation keeps the starting symmetry unless such an order lowers it. All this is at 0 K, for perfectly ordered crystals, without zero-point energy, spin–orbit coupling or a Hubbard U. VASP gives the energies, forces and stresses, and our own optimiser moves the atoms and the cell, with the stress corrected for the finite cutoff.", "caveats": ["This functional's exchange is a GGA's, which makes a magnetic insulator's gap far too narrow, or closes it. In our test rev-vdW-DF2 gave NiCl₂ 1.0 eV, where HSE06 gave 4.2."]}, "notes": ["This functional's exchange is a GGA's, which makes a magnetic insulator's gap far too narrow, or closes it. In our test rev-vdW-DF2 gave NiCl₂ 1.0 eV, where HSE06 gave 4.2."], "caution": "Some of these results are doubtful; see the notes after them.", "values": {"volume_Å3_per_atom": 15.77, "density_g_per_cm3": 3.63, "formation_energy_eV_per_atom": -1.722, "band_gap_eV": 1.19, "least_direct_gap_eV": 1.25, "magnetic_order": "antiferromagnetic", "net_spin_moment_μB_per_formula_unit": 0.0, "largest_atomic_spin_moment_μB": 2.35}, "structure": {"origin_choice": 2, "cell": {"a": 3.166, "b": 3.859, "c": 7.745}, "sites": [["Cr", "2a", 0.25, 0.25, 0.1091], ["O", "2b", 0.25, 0.75, 0.0557], ["Cl", "2b", 0.25, 0.75, 0.6723]], "relaxed_in": "rev-vdW-DF2", "starting_structure": "a calculated one from the Materials Project", "before_relaxation": {"space_group": "Pmmn", "origin_choice": 2, "cell": {"a": 3.19, "b": 3.867, "c": 7.952}, "sites": [["Cr", "2a", 0.25, 0.25, 0.106], ["O", "2b", 0.25, 0.75, 0.0522], ["Cl", "2b", 0.25, 0.75, 0.6814]]}}, "notes_on_the_results": {"notes": ["Relaxed CrOCl: space group Pmmn, 6 atoms in the primitive cell, 15.77 Å³ per atom, 3.63 g/cm³", "Neighbours: Cr has 4 O (2 at 1.97 and 2 at 2.03 Å) and 2 Cl at 2.32 Å [CrO₄Cl₂ octahedron, angles 82 to 102°]. O has 4 Cr (2 at 1.97 and 2 at 2.03 Å). Cl has 2 Cr at 2.32 Å (86° apart). The shortest Cr–Cr distance is 3.01 Å.", "The strongest bonds, judged by their lengths, form layers, and the shortest contact between those is Cl–Cl at 3.65 Å.", "Formation energy: −1.722 eV per atom, from antiferromagnetic bcc Cr (space group Im-3m), O₂ molecules and Cl₂ molecules.", "Magnetism: antiferromagnetic, with no net moment. Spins are opposed in half of the Cr–Cr pairs at 3.01 Å and in all at 3.17 Å. The spins form alternating (102) layers, 2.5 Å apart. The pairs that O bridges at over 140° are Cr–O–Cr at 3.86 Å (156°), all parallel. The moments within atomic spheres, whose radii are about 0.4 of each atom's shortest bond and so grow with it, are Cr ±2.35 μB.", "This is the lowest state found from ten collinear starts. On the structure relaxed from parallel spins, rougher runs with fewer k-points give the states these energies in meV per Cr, by the share of Cr–Cr pairs that are opposed: 1/4 at 3.02 Å, none at 3.85 Å and 1/4 at 6.55 Å, −2.3; this order (half at 3.02 Å, none at 3.85 Å and half at 6.55 Å), −1.3; parallel, 0; none at 3.02 Å, none at 3.85 Å and all at 6.55 Å, +0.8; half at 3.02 Å, all at 3.85 Å and half at 6.55 Å, +31. With each relaxed and with the full k-points, this state lies 5.2 meV per Cr below parallel spins. The order that is lowest in the list ends 0.5 meV per Cr above this one. The list leaves out further states, from +8.3 up.", "By our own fit to the orders' energies, the couplings compete. So a non-collinear order, which this search leaves out, is likely to be lower.", "This order strains the crystal by up to 0.2% and shifts atoms by up to 0.02 Å, which is averaged out in the structure above.", "Band gap (rev-vdW-DF2): 1.19 eV, indirect. The least direct gap is 1.25 eV. That is in the zone of the magnetic cell, which is twice as large as the crystal's primitive cell and folds its bands."]}, "run_times": {"this_calculation": ["VASP, rev-vdW-DF2 single point, 14 runs: from 28 s (6 atoms, 80 k-points, light settings) to 88 s (12 atoms, 48 k-points, spin-polarised, light settings) on 16 vCPUs, summing to 13 min.", "VASP, rev-vdW-DF2 single point, 2 runs (24 atoms, spin-polarised, light settings): 2.6 min (24 k-points) and 3.4 min (32 k-points) on 32 vCPUs (AMD EPYC).", "The learned potential PET-OMat, finite-difference Hessian to precondition DFT's relaxation, 8 runs: from 9 s (6 atoms) to 13 s (24 atoms) on 4 vCPUs (AMD EPYC), summing to 85 s.", "VASP, rev-vdW-DF2 relaxation, 7 runs (spin-polarised): from 2.6 min (6 atoms, 96 k-points, 3 steps) to 8.2 min (12 atoms, 120 k-points, 3 steps) on 16 vCPUs, summing to 33 min.", "VASP, rev-vdW-DF2 relaxation, 2 runs (24 atoms, spin-polarised): 16 min (24 k-points, 5 steps) and 17 min (60 k-points, 3 steps) on 32 vCPUs (AMD EPYC).", "VASP, rev-vdW-DF2 single point with band energies (12 atoms, 120 k-points, bands at 154 k-points, spin-polarised): 7.6 min on 16 vCPUs (Intel Xeon).", "Together these used 35 vCPU-hours."]}}